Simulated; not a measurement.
{"compound": "Ti4(hfac)8O4", "formula": "C40H8F48O20Ti4", "g_per_mol": 1911.9, "ligands_with_charges_guessed_from_their_bond_lengths": {"hfac": "FC(F)(F)C(=O)C=C([O-])C(F)(F)F, bound by 2 O", "O": "[O-2], bound by 1 O to 2 metal atoms"}, "crystal": "The start is a measured structure (at 100 K, Kuhn and Conradie, 2015, doi:10.1039/c4dt02614d; COD 7033878). Some of its sites were disordered, and only one of each was kept. As it's used here, it's in P2_1/c and is made of molecules, with 4 C40H8F48O20Ti4 in a primitive cell.", "method": "Plane-wave PAW DFT in VASP 6.6.1, at 520 eV, without spin–orbit coupling. rev-vdW-DF2 relaxed the crystal, with its cell and in its starting symmetry unless a mode at Γ proved clearly unstable, and the free molecule. r²SCAN-D4, r²SCAN+rVV10 and, in all but the dearest crystals, PBE0-D4 are single points on those structures. The compound is taken to stay this crystal and to evaporate whole: melting, other crystal forms, the loss of a ligand and decomposition weren't calculated, so a value doesn't show that it can be sublimed. Each molecule is in a cube that keeps it over 9 Å from its images, with a dipole correction. The crystal's k-mesh is 2×1×1 for its energies, in a primitive cell of 13.8×16.4×28.3 Å, and repeats over at least 10.5 Å for its relaxation. This crystal has no PBE0-D4, as it would probably have taken over 10 hours on the one machine of 32 CPUs that a run has. No other size of molecule was tried in the vapour. Its vibrations weren't calculated, so it has no vapour pressure, and the crystal's stability is untested.", "known_errors": ["In a check against measurements, rev-vdW-DF2 met our marks for enthalpies and temperatures, but missed our mark for changes between like compounds. They're mostly halides, carbonyls, cyclopentadienyls and β-diketonates, with no amide or alkoxide. Some vibrations, single points and gases' shapes were redone after its first scores.", "On 69 measured crystals the enthalpy's mean error was 13% in rev-vdW-DF2, 13% in r²SCAN-D4, 19% in r²SCAN+rVV10 and 11% in PBE0-D4, with biases of +8%, +3%, +17% and +3%. Part of that is the measurements', as two of one compound differ by 13% on average, in the 39 that have several. In rev-vdW-DF2 the change between 92 like pairs was off by 14 kJ/mol (81% of its mean size), with the right sign in 40 of the 53 changes of 10 kJ/mol or more.", "On 29, the kelvins at which a measured pressure is reached were off by 8%, 12%, 8% and 12%, in that order of methods, and the pressures by a mean 1.0, 1.6, 1.0 and 1.7 powers of ten. For the 16 metal-organics, hypothetical packings included, log10 of the calculated pressure over the measured one averaged +1.2, +1.9, +0.1 and +2.4, and 9 M(acac)3's entropies of sublimation were 12 to 20% too high, which r²SCAN+rVV10's high enthalpies offset.", "Hypothetical packings were off by 24% in 25 enthalpies and 15% in 6 temperatures, in rev-vdW-DF2. The worst temperature, ZrBr4's, was off by -44%.", "A second DFT program, our DFT code, repeated 44 early crystals' static energies on the same structures. It differed by a mean 1.5% in r²SCAN+rVV10, but was always lower in rev-vdW-DF2: by 4 to 7% for compounds with carbon, and by up to 18% for halides.", "In small crystals, 680 eV (six tested) or finer grids (five) moved the static energies by 0.6% at most. Another 3 Å on the least vacuum and the mesh's least repeat (eleven) moved them by up to 0.3%, or 2% in SbI3. A larger cell for the vibrations moved six crystals' entropies by up to 1.6%, and their lowest optical modes by up to 7%, but in 39 whose first cell had forces of over 0.04 eV/Å it moved the entropy by up to 6%, and in 17 of those a low mode by 10 to 58%. ", "For a random 30 early molecules of over 35 atoms, a longer search of the gas's shapes, from another seed, gained at most 0.6 kJ/mol (0.3% of the static energy). "], "spin": {"net_unpaired_electrons": "0", "about": "No other spin of the crystal's own molecule was calculated. The monomer's spin was chosen separately."}, "sublimation": [{"change": "Ti4(hfac)8O4, crystal → Ti4(hfac)8O4, gas", "static_energy_kJ_per_mol": {"rev-vdW-DF2": 204.9, "r²SCAN-D4": 203.1, "r²SCAN+rVV10": 259.8, "range": "56.7 kJ/mol, 25% of their mean size"}, "enthalpy_at_298_K_kJ_per_mol_guessed_as_2RT_less": {"rev-vdW-DF2": 199.9, "r²SCAN-D4": 198.1, "r²SCAN+rVV10": 254.9, "range": "56.8 kJ/mol, 26% of their mean size"}}, {"change": "1/4 Ti4(hfac)8O4, crystal → TiC10F12H2O5 (the monomer), gas", "static_energy_kJ_per_mol": {"rev-vdW-DF2": 187.0, "r²SCAN-D4": 201.9, "r²SCAN+rVV10": 225.6, "range": "38.6 kJ/mol, 19% of their mean size"}, "enthalpy_at_298_K_kJ_per_mol_guessed_as_2RT_less": {"rev-vdW-DF2": 182.0, "r²SCAN-D4": 197.0, "r²SCAN+rVV10": 220.6, "range": "38.6 kJ/mol, 19% of their mean size"}}], "parts_of_the_first_static_energy_kJ_per_mol": {"parting_the_rigid_molecules_in_rev-vdW-DF2": 240.7, "their_relaxing_in_the_gas_in_rev-vdW-DF2": -35.8, "the_D4_term_of_r²SCAN-D4": 142.7}, "in_rev-vdW-DF2": {"mean_bonds_Å": {"measured": {"Ti–O": 1.96}, "relaxed_crystal": {"Ti–O": 1.976}, "gas": {"Ti–O": 1.978}}, "crystal": {"density_g_per_cm3": 2.012, "short_contacts_between_molecules_Å": {"F···H": 2.21, "F···C": 2.95, "F···F": 2.75, "Ti···F": 4.32}, "space_group": "P2_1/c", "hall_symbol": "-P 2ybc", "cell_Å_and_degrees": [13.755, 16.437, 29.289, 90.0, 107.608, 90.0], "fractional_sites": "Ti 0.3033 0.1635 0.0741; Ti 0.2967 0.3802 0.0526; Ti 0.1933 0.1999 0.1671; Ti 0.2530 0.4139 0.1648; F 0.6018 0.2457 0.1872; F 0.6008 0.1142 0.2006; F 0.7091 0.1654 0.1665; F 0.6163 0.0843 0.0020; F 0.5157 0.1837 0.9658; F 0.4567 0.0591 0.9611; F 0.0159 0.9994 0.9372; F 0.1063 0.0961 0.9173; F 0.9947 0.1270 0.9547; F 0.2538 0.8328 0.0525; F 0.3884 0.8840 0.1059; F 0.2387 0.8870 0.1187; F 0.6649 0.4227 0.1453; F 0.6392 0.3189 0.0962; F 0.6925 0.4354 0.0756; F 0.4272 0.6735 0.0776; F 0.2933 0.6545 0.0148; F 0.4471 0.6563 0.0064; F 0.3056 0.3453 0.8904; F 0.3028 0.2218 0.9188; F 0.1646 0.2733 0.8682; F 0.9169 0.3037 0.9515; F 0.9358 0.4352 0.9652; F 0.9596 0.3500 0.0254; F 0.0237 0.2928 0.2814; F 0.0234 0.1589 0.2821; F 0.8823 0.2261 0.2470; F 0.8103 0.2568 0.0683; F 0.8221 0.1246 0.0796; F 0.9107 0.1848 0.0380; F 0.0272 0.9585 0.1830; F 0.1737 0.8970 0.2156; F 0.0911 0.9526 0.2614; F 0.4339 0.0783 0.3346; F 0.5018 0.1245 0.2808; F 0.4279 0.2092 0.3182; F 0.8953 0.4826 0.0727; F 0.9099 0.4059 0.1360; F 0.8793 0.5369 0.1386; F 0.2802 0.6972 0.1354; F 0.2806 0.6968 0.2105; F 0.1434 0.7359 0.1537; F 0.3073 0.4818 0.3547; F 0.1948 0.3867 0.3233; F 0.1650 0.5134 0.2989; F 0.6037 0.4685 0.2975; F 0.5865 0.3355 0.2899; F 0.5949 0.4099 0.2289; O 0.4412 0.1711 0.1218; O 0.3908 0.1394 0.0273; O 0.1867 0.1319 0.0174; O 0.3207 0.0354 0.0831; O 0.4510 0.3745 0.0727; O 0.3215 0.4992 0.0353; O 0.2912 0.3593 0.9805; O 0.1454 0.3920 0.0223; O 0.1101 0.2256 0.2152; O 0.0534 0.2056 0.1186; O 0.1455 0.0825 0.1814; O 0.3094 0.1740 0.2247; O 0.1017 0.4335 0.1386; O 0.2569 0.5414 0.1655; O 0.2273 0.4366 0.2316; O 0.3979 0.4136 0.2061; O 0.2912 0.2703 0.0580; O 0.2418 0.1594 0.1207; O 0.2875 0.4155 0.1097; O 0.2295 0.3061 0.1691; C 0.5607 0.1368 0.0804; C 0.1802 0.9869 0.0192; C 0.5027 0.5103 0.0631; C 0.1176 0.3167 0.9500; C 0.9384 0.2121 0.1652; C 0.2548 0.0599 0.2607; C 0.0817 0.5758 0.1488; C 0.3946 0.4274 0.2867; C 0.5319 0.1590 0.1202; C 0.4858 0.1301 0.0356; C 0.1500 0.0630 0.9999; C 0.2634 0.9789 0.0611; C 0.5190 0.4290 0.0760; C 0.4029 0.5403 0.0446; C 0.2186 0.3253 0.9490; C 0.0873 0.3553 0.9858; C 0.0149 0.2223 0.2088; C 0.9642 0.2049 0.1230; C 0.1730 0.0417 0.2197; C 0.3210 0.1226 0.2588; C 0.0472 0.4965 0.1383; C 0.1861 0.5932 0.1596; C 0.2887 0.4389 0.2737; C 0.4415 0.4165 0.2512; C 0.6122 0.1717 0.1691; C 0.5192 0.1138 0.9907; C 0.0654 0.0709 0.9518; C 0.2870 0.8941 0.0845; C 0.6300 0.4005 0.0982; C 0.3909 0.6326 0.0355; C 0.2475 0.2911 0.9058; C 0.9733 0.3604 0.9820; C 0.9848 0.2263 0.2552; C 0.8764 0.1934 0.0763; C 0.1145 0.9615 0.2196; C 0.4222 0.1335 0.2989; C 0.9315 0.4801 0.1215; C 0.2226 0.6823 0.1648; C 0.2384 0.4557 0.3132; C 0.5584 0.4073 0.2668; H 0.6406 0.1274 0.0835; H 0.1399 0.9329 0.0021; H 0.5672 0.5515 0.0682; H 0.0616 0.2852 0.9211; H 0.8588 0.2107 0.1642; H 0.2719 0.0200 0.2917; H 0.0274 0.6247 0.1467; H 0.4406 0.4305 0.3241"}, "gas": {"Ti4(hfac)8O4": {"search": "The learned potential OrbMol-v2 relaxed 24 shaken starts, with any groups turned, and no other isomer tried. DFT relaxed the shape that it has in the crystal's start, and the potential's lowest. The second ended lower, by 13.0 kJ/mol.", "ligand_atoms_at_bonding_distance": "Ti has 6 O (×4)", "dipole_D": 0.25, "structure_Å": "Ti 1.341 1.717 1.248; Ti -0.427 -1.344 1.973; Ti -0.014 1.479 -1.885; Ti -0.336 -2.077 -1.370; F 4.879 -1.436 0.771; F 5.601 0.503 0.027; F 6.316 -0.268 1.955; F 4.160 1.088 5.939; F 2.012 0.622 5.972; F 2.685 2.699 5.705; F -1.321 5.303 4.222; F -2.263 3.475 3.452; F -2.036 5.226 2.145; F 3.998 5.743 1.242; F 3.184 6.511 3.133; F 4.456 4.718 3.134; F 3.259 -4.123 4.829; F 3.791 -2.899 3.087; F 3.273 -1.932 4.992; F -2.315 -5.490 3.571; F -2.805 -3.992 5.104; F -1.236 -5.483 5.487; F -1.234 0.027 6.527; F -0.721 1.904 5.502; F -2.806 1.488 6.057; F -5.438 0.701 2.156; F -5.174 -1.446 1.767; F -4.485 0.028 0.292; F -3.093 -0.607 -4.927; F -2.629 1.294 -5.931; F -4.571 1.018 -4.938; F -5.081 2.886 -0.601; F -3.499 4.407 -0.485; F -3.483 2.696 0.895; F -1.040 5.152 -4.723; F 0.436 6.027 -3.349; F 1.008 5.551 -5.416; F 3.757 1.710 -5.783; F 3.821 0.233 -4.158; F 2.384 -0.004 -5.805; F -5.236 -2.705 -1.085; F -4.680 -1.068 -2.444; F -5.271 -3.018 -3.260; F -0.754 -6.867 -1.860; F -0.252 -6.053 -3.840; F -2.297 -6.743 -3.419; F 0.997 -2.731 -6.684; F -0.392 -1.109 -6.168; F -1.030 -3.205 -5.976; F 4.451 -3.330 -3.552; F 4.349 -1.731 -2.051; F 3.938 -3.811 -1.471; O 3.087 0.805 1.032; O 1.853 1.579 3.318; O -0.116 2.902 1.983; O 2.494 3.445 1.530; O 1.262 -1.990 2.869; O -1.260 -2.940 3.043; O -0.819 -0.394 3.831; O -2.325 -0.845 1.626; O -1.360 1.117 -3.483; O -1.659 2.197 -1.014; O 0.038 3.331 -2.856; O 1.429 1.045 -3.230; O -2.343 -2.059 -1.599; O -0.589 -4.105 -1.812; O -0.405 -2.071 -3.514; O 1.588 -2.422 -1.699; O 0.343 0.215 1.471; O 1.053 2.043 -0.519; O -0.300 -2.313 0.434; O -0.240 -0.265 -1.458; C 4.072 0.717 3.204; C 1.054 4.782 2.875; C 0.574 -3.758 4.320; C -3.066 0.349 3.556; C -3.431 1.870 -2.579; C 1.601 2.982 -4.617; C -2.816 -4.146 -2.655; C 1.828 -2.701 -4.058; C 4.045 0.511 1.832; C 2.938 1.229 3.860; C -0.072 3.994 2.640; C 2.268 4.457 2.258; C 1.498 -2.895 3.739; C -0.768 -3.715 3.913; C -1.839 0.235 4.232; C -3.220 -0.230 2.303; C -2.611 1.273 -3.552; C -2.879 2.310 -1.385; C 0.652 3.718 -3.893; C 1.935 1.695 -4.207; C -3.135 -2.877 -2.173; C -1.548 -4.685 -2.406; C 0.492 -2.372 -4.349; C 2.284 -2.666 -2.748; C 5.232 -0.177 1.139; C 2.957 1.403 5.392; C -1.441 4.500 3.131; C 3.486 5.381 2.443; C 2.975 -2.976 4.163; C -1.789 -4.689 4.532; C -1.658 0.924 5.600; C -4.598 -0.221 1.621; C -3.243 0.742 -4.854; C -3.756 3.073 -0.380; C 0.269 5.135 -4.355; C 2.998 0.908 -4.995; C -4.599 -2.406 -2.251; C -1.221 -6.112 -2.882; C 0.020 -2.353 -5.818; C 3.777 -2.893 -2.455; H 4.950 0.433 3.776; H 0.968 5.686 3.471; H 0.897 -4.481 5.062; H -3.892 0.888 4.010; H -4.496 1.983 -2.758; H 2.092 3.423 -5.479; H -3.573 -4.742 -3.157; H 2.518 -2.929 -4.864"}, "TiC10F12H2O5 (the monomer)": {"search": "The learned potential OrbMol-v2 relaxed 24 shaken starts, with its groups turned and its ligands swung about the metal. DFT relaxed the shape that it has in the crystal's start, and the potential's lowest. The second ended lower, by 0.3 kJ/mol.", "net_unpaired_electrons": 0, "ligand_atoms_at_bonding_distance": "Ti has 5 O", "dipole_D": 2.47, "structure_Å": "Ti 0.413 -0.598 -0.151; F -2.991 0.350 -3.314; F -2.219 -1.623 -3.903; F -4.175 -1.456 -2.916; F -4.248 -2.740 1.608; F -3.187 -1.313 2.898; F -2.322 -3.297 2.508; F 3.737 3.498 -1.421; F 1.813 3.309 -2.465; F 3.403 1.831 -2.812; F 3.579 2.316 3.145; F 1.531 1.845 3.791; F 3.026 0.243 3.616; O 1.318 -1.916 -0.453; O -1.029 -0.577 -1.571; O -1.095 -1.259 1.031; O 1.347 0.915 -1.122; O 1.237 0.263 1.485; C -2.858 -1.683 -0.514; C 2.718 1.889 0.567; C -2.200 -1.080 -1.590; C -2.254 -1.702 0.746; C 2.247 1.732 -0.740; C 2.145 1.149 1.604; C -2.912 -0.954 -2.949; C -3.019 -2.274 1.954; C 2.813 2.610 -1.872; C 2.583 1.395 3.059; H -3.859 -2.082 -0.644; H 3.488 2.623 0.783"}}}, "run_times": ["r²SCAN single point on a molecule, to choose its spin, in VASP (120 atoms): 611 s on 32 vCPUs (AMD EPYC).", "rev-vdW-DF2 relaxation of a crystal and its cell in VASP, 6 runs (480 atoms): 12,416 to 21,009 s each on 32 vCPUs (AMD EPYC, Intel Xeon).", "single points on a crystal, up to r²SCAN+rVV10, in VASP (480 atoms): 17,780 s on 32 vCPUs (AMD EPYC).", "rev-vdW-DF2 single point on a molecule in its crystal's shape, in VASP (120 atoms): 1,043 s on 32 vCPUs (AMD EPYC).", "a search of a molecule's shapes, with the learned potential OrbMol-v2, 3 runs (30 to 120 atoms): 69 to 824 s each on 8 vCPUs (AMD EPYC, Intel Xeon).", "rev-vdW-DF2 relaxation of a molecule in VASP, 2 runs (120 atoms): 10,491 to 29,097 s each on 32 vCPUs (AMD EPYC).", "single points on a molecule, up to r²SCAN+rVV10, in VASP (120 atoms): 3,158 s on 32 vCPUs (AMD EPYC).", "single points on a molecule, up to PBE0, in VASP (120 atoms): 18,323 s on 32 vCPUs (AMD EPYC).", "r²SCAN single point on a molecule, to choose its spin, in VASP, 2 runs (30 atoms): 74 to 174 s each on 16 vCPUs (AMD EPYC).", "rev-vdW-DF2 relaxation of a molecule in VASP, 2 runs (30 atoms): 2,094 to 3,035 s each on 16 vCPUs (AMD EPYC).", "single points on a molecule, up to r²SCAN+rVV10, in VASP (30 atoms): 419 s on 16 vCPUs (AMD EPYC).", "single points on a molecule, up to PBE0, in VASP (30 atoms): 573 s on 16 vCPUs (AMD EPYC)."]}